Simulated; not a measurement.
{"formula": "K4P2S6·4H2O", "space_group": "P2_1/c", "property": "orbital make-up of the electronic states", "method": {"name": "r²SCAN, with Löwdin's projections of the states", "program": "our DFT code", "known_error": "In our tests on 61 crystals, our DFT code and VASP agreed within 0.05 eV on a centre and 1 point on a share nine times in ten, but another choice of orbitals often changes a share by 10 to 60% of itself, and typically moves a centre by 0.1 eV, or by 0.3 for an early metal's d and 0.7 for a metal's p."}, "notes": ["Our DFT code projects the states on free atoms' orbitals, made orthogonal by Löwdin's method, and our own script averages over energy, so counts and shares are approximate.", "A shell's centre is the mean energy of the middle 80% of its filled states, over all its element's atoms, and its marks are the means around their 10% and 90% points. Its count includes its share of the bonds, so a formally empty shell has one too.", "What a shell has below the lowest energy that is counted, as in the 2s bands of N, O and F, is left out, so its count can be short.", "Energies are from the valence-band top, and states are counted down to −12 eV, or −17 for K 3p. A shell may have gaps between its marks, so its centre is a mean and needn't be a level. Weight in a distant band can pull a mark far out, and the centre too.", "The shares of the highest filled and the lowest empty state are means over any states that are degenerate with them. Those within 0.3 eV can differ, since a flatter band nearby can outweigh that state.", "The remaining notes are on the crystal's structure and ground state.", "The gap in r²SCAN is typically 20 to 30% too narrow, by our tests."], "caution": "Some of these results are doubtful; see the notes after them.", "structure": {"cell": {"a": 7.919, "b": 11.332, "c": 11.64, "beta": 129.11}, "sites": [["K", "4e", -0.0002, 0.2255, 0.4003], ["K", "4e", 0.4806, 0.6514, 0.5303], ["H", "4e", 0.087, 0.004, 0.9153], ["H", "4e", 0.1351, 0.0128, 0.71], ["H", "4e", 0.2312, 0.0536, 0.0765], ["H", "4e", 0.3289, 0.5132, 0.2129], ["P", "4e", 0.3583, 0.5348, 0.8865], ["O", "4e", 0.2165, 0.0517, 0.9865], ["O", "4e", 0.2669, 0.5359, 0.26], ["S", "4e", 0.1603, 0.6236, 0.9109], ["S", "4e", 0.2108, 0.1105, 0.2563], ["S", "4e", 0.4869, 0.6445, 0.8225]], "relaxed_in": "r²SCAN", "starting_structure": "a calculated one from the Materials Project"}, "values": {"filled_shells": {"K 3p": {"electrons_per_atom": 6.0, "centre_eV": -12.68, "lower_mark_eV": -12.9, "upper_mark_eV": -12.4}, "H 1s": {"electrons_per_atom": 0.4, "centre_eV": -7.74, "lower_mark_eV": -8.7, "upper_mark_eV": -4.1}, "P 3p": {"electrons_per_atom": 2.2, "centre_eV": -4.61, "lower_mark_eV": -8.5, "upper_mark_eV": -2.3}, "O 2p": {"electrons_per_atom": 5.0, "centre_eV": -4.87, "lower_mark_eV": -8.4, "upper_mark_eV": -2.7}, "S 3p": {"electrons_per_atom": 4.7, "centre_eV": -1.59, "lower_mark_eV": -4.7, "upper_mark_eV": -0.3}}, "shares_within_0.3_eV_of_the_valence_band_top_percent": {"S 3p": 95, "O 2p": 2, "P 3p": 1, "the rest": 2}, "shares_within_0.3_eV_of_the_conduction_band_bottom_percent": {"S 3p": 40, "P 3p": 7, "the rest": 53}, "shares_of_the_highest_filled_state_percent": {"S 3p": 95, "O 2p": 2, "P 3p": 1, "H 1s": 1, "the rest": 2}, "shares_of_the_lowest_empty_state_percent": {"S 3p": 38, "P 3p": 6, "the rest": 56}}, "ground_state": {"method": "r²SCAN", "program": "our DFT code", "energy_above_hull_meV_per_atom": 7, "magnetic_order": "none"}, "notes_on_the_results": {"notes": ["The highest energy at which K 3p holds most of the states is −12.41 eV, and the next band begins 0.10 eV above that.", "The rest of the states lies in shells that aren't named, such as most elements' outer s, or in no orbital, as between the atoms. At the conduction-band bottom it is so large that the named shells are a poor description. Most metals' empty p shells aren't projected on, so their neighbours' counts and shares take in part of that weight."]}, "run_times": {"this_property": ["Our DFT code, r²SCAN single point with density of states (48 atoms, 36 k-points, 210-point k-mesh for the density of states): 77 s on 16 vCPUs (AMD EPYC)."]}}